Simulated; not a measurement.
{"formula": "CeRhC2", "space_group": "P4_3", "property": "plasma frequency and Fermi velocity", "method": {"name": "r²SCAN", "program": "The DFT code and BoltzTraP2 26.3.1", "known_error": "In our tests on 28 metals, its plasma frequencies missed the measured ones by 13% in the median and were mostly too high, most of all in the magnets Fe and FeSn, at 1.7 and 2.6 times the measured."}, "notes": ["BoltzTraP2 interpolated the bands from 365 irreducible k-points. The sums over the Fermi surface are at 300 K, without spin–orbit coupling. The plasma frequency is Drude's, unscreened. All electrons are taken to have one mean free path λ, which isn't calculated. Correlations that make electrons heavier are left out.", "These are the figures of the magnetic order that is given, and can change much with that order.", "Where Ce's 4f states lie at the Fermi level, their correlation can make the real velocity and plasma frequency far lower.", "The remaining notes are on the crystal's structure and ground state.", "r²SCAN leaves the 4f electron of trivalent Ce at the Fermi level, which can make an insulator a metal. A partly filled 4f shell has several states in r²SCAN, and a calculation can end in one that is up to 0.1 eV per atom above the lowest.", "r²SCAN can give a metal moments that are too large, or that the real one lacks, and can choose the wrong order."], "caution": "Some of these results are doubtful; see the notes after them.", "structure": {"cell": {"a": 3.921, "c": 15.307}, "sites": [["Ce", "4a", 0.1386, 0.1405, 0], ["Rh", "4a", 0.3469, 0.361, 0.4065], ["C", "4a", 0.1485, 0.6456, 0.8618], ["C", "4a", 0.3428, 0.3518, 0.5405]], "relaxed_in": "r²SCAN", "starting_structure": "a measured one from the Crystallography Open Database"}, "values": {"plasma_frequency_eV": 0.47, "rms_fermi_velocity_1e5_m_per_s": 0.84, "resistivity_times_mean_free_path_1e-16_ohm_m2": 247, "lowest_plasma_frequency_eV": 0.45, "highest_plasma_frequency_eV": 0.5, "resistivity_times_mean_free_path_along_best_axis_1e-16_ohm_m2": 218, "resistivity_times_mean_free_path_along_worst_axis_1e-16_ohm_m2": 265, "spin_polarisation_of_current_percent": 49}, "ground_state": {"method": "r²SCAN", "program": "dft", "energy_above_hull_meV_per_atom": 0, "magnetic_order": "ferromagnetic", "kind_of_order_is_decided_in_this_method": false}, "notes_on_the_results": {"notes": ["The plasma frequency is 0.45 eV in the ab plane and 0.50 along c, with a root mean square of 0.47.", "The resistivity times λ is 265 × 10⁻¹⁶ Ω m² in the ab plane and 218 along c, with a harmonic mean of 247.", "The mean plasma frequency is 0.40 eV for the majority spin and 0.24 eV for the minority spin, which add in squares. In these sums the two spins have 0.15 and 0.02 states per eV and atom, with root-mean-square velocities of 0.77 and 1.28 × 10⁵ m/s. With one relaxation time, the current's spin polarisation is 49%, in favour of the majority spin.", "In this method it has few carriers, whose number rests on a slight overlap of the bands, so these figures are only rough.", "The remaining notes are on the crystal's structure and ground state.", "The magnetic order is undecided, since the lowest states are too close to rank with confidence."]}, "run_times": {"this_property": ["r²SCAN single point with band energies, 5 runs (16 atoms, 392 k-points, spin-polarised): from 15 min (bands at 58 k-points) to 18 min (bands at 148 k-points) on 16 vCPUs (AMD EPYC), summing to 85 min.", "BoltzTraP2, band interpolation and Boltzmann transport, 3 runs (16 atoms): from 4 s (16 bands, 58 irreducible k-points) to 4 s (16 bands, 365 irreducible k-points) on 4 vCPUs (Intel Xeon), summing to 12 s.", "Together these used 23 vCPU-hours."]}}